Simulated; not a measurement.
{"material": "amorphous SiO₂/largely crystalline HfO₂ with an oxide layer of 50% Sr and 50% Ti", "family": "dipole layers between amorphous silica and largely crystalline hafnia", "design": {"dopant": "Sr", "codopant": "Ti", "share": 50}, "added_cations_1e14_per_cm2": {"Sr": 3.63, "Ti": 3.63}, "method": "Learned potentials made this structure. NEP89 quenched the two films, and PET-MAD relaxed them, and then, with every mass set to 25 u, melted the middle of the stack at 5000 K, held it at 3200 K for 4.5 ps, cooled it to 1400 K in 9 ps and then to 100 K, and relaxed it. r²SCAN at 500 eV (PAW, Γ point, dipole correction) then relaxed it for up to 12 steps, towards 0.12 eV/Å. Atoms tagged 0 stayed where the potentials put them, and those tagged 2 moved as one body. The undoped stacks' and crystalline oxides' values were calculated beforehand in the DFT code, with the same PAW files. A threshold shift is the vacuum step of a blank, which is the same stack with a layer of HfO₂, less this stack's.", "check_against_measurements": "This method missed its check: for six elements, differences between mean shifts were 0.32 V off, where 0.25 was allowed and predicting no change gives 0.44. That supports a large change's direction, and not its size. The other quantities are unchecked. Measured with Sr alone, in other stacks: the most negative of five caps of unknown dose (Kirsch et al., Applied Physics Letters, 2008), whose shifts were 0.25 to 0.6 V in size (Sivasubramani et al., VLSI Symposium 2007). Measured with Ti alone, in other stacks: about +0.25 V for 1 nm of its oxide (Maeng et al., Applied Physics Letters 96, 082905, 2010).", "limits": "There is no silicon channel, gate metal or fixed charge, and the layer was put at the interface by hand. The potentials have no explicit long-range electrostatics. PET-MAD's energies favour large dipoles more than r²SCAN's do, so it probably exaggerates differences between layers. The slab's free faces can set its gap. The melt's height is fixed by an assumed volume for each oxide, which the added thickness mostly repeats.", "note": "This is one small glass. Its step scatters from glass to glass by 0.6 to 1.2 V, depending on the layer, so only the mean of many is a prediction. A state's shares are as the DFT code divides it among the atoms, and another division would give other shares.", "zero_of_the_shifts": "The blank only adds HfO₂ to HfO₂, which should shift nothing, yet its vacuum step lies 0.26 ± 0.05 V from that of the stack with no layer, for an unknown cause. So the zero of these shifts is unsure by about that much, and those from the blank were mostly more negative than the measured ones.", "threshold_shift_of_all_cells_V": {"mean": -0.597, "standard_error": 0.075, "cells": 128, "mean_from_the_stack_with_no_layer": -0.332}, "r2SCAN": {"vacuum_step_hafnia_less_silica_eV": -1.684, "slab_gap_eV": 3.019, "highest_filled_state_shares": {"O": 0.94, "Si": 0.03, "Hf": 0.0, "Sr": 0.02, "Ti": 0.01}, "lowest_empty_state_shares": {"O": 0.2, "Si": 0.0, "Hf": 0.04, "Sr": 0.0, "Ti": 0.75}, "threshold_shift_V": 0.916, "largest_force_left_eV_per_angstrom": 0.114, "dopants": {"Sr": {"effective_coordination_number": 5.38, "oxygen_bond_angstrom": 2.54, "share_of_its_oxygens_on_Si": 0.78, "share_of_its_oxygens_on_Hf": 0.33}, "Ti": {"effective_coordination_number": 4.15, "oxygen_bond_angstrom": 1.869, "share_of_its_oxygens_on_Si": 0.31, "share_of_its_oxygens_on_Hf": 0.62}}, "Si_O_Si_bridges": 38, "oxygens_on_one_Si": 20, "O_O_bonds": 0}, "structure_from_the_learned_potentials": {"cell_angstrom": [10.5, 10.5, 29.0], "elements": "O Si Si O O Si Si O O Si O O O O O O Si Si O O O O O Si O O O O O Si O O Si Si Si O O O O O Si O Si O O Si O Si O O O O O O Si Si Si O Si O Si O O O O O Si Si Si O O O O O Hf O O O O O Hf O Hf O Hf O O O O Hf O O O O O Hf O Hf Hf O Hf O O Hf Hf O O O O Hf O O Hf O O Hf Hf O Hf Hf O Hf Hf O O O Hf O O O O Hf O Hf O O Hf Hf O O O O O O Sr O Sr O O O Ti O O O Ti O O O O Ti Sr Sr O Ti", "tags": "10001001011011011111001100001111101001110010110010011001110010110010011122221221212122121122222112222121121211221221121211111121211221122211111111111111111111111111", "positions_angstrom": [[1.781, 4.754, 10.073], [0.858, 0.258, 6.549], [0.683, 7.931, 6.201], [0.767, 7.976, 7.831], [6.003, 1.567, 12.755], [5.648, 7.048, 6.456], [1.409, 3.101, 6.614], [1.763, 10.467, 11.81], [6.904, 7.275, 5.403], [2.997, 9.646, 11.133], [8.43, 1.398, 19.59], [8.52, 2.298, 8.076], [4.32, 0.151, 10.964], [6.658, 9.884, 11.842], [2.857, 6.079, 7.921], [1.698, 1.605, 17.988], [2.547, 8.121, 16.032], [5.847, 0.716, 11.352], [10.342, 6.652, 10.98], [2.245, 9.015, 9.84], [10.346, 3.455, 6.356], [1.143, 9.414, 5.667], [4.084, 5.771, 12.696], [9.299, 7.333, 10.016], [4.306, 6.373, 5.8], [8.108, 4.556, 6.855], [7.948, 8.412, 7.488], [8.141, 2.042, 5.603], [8.188, 7.929, 11.079], [7.703, 2.618, 9.542], [6.776, 2.554, 15.028], [3.127, 1.509, 13.316], [1.97, 1.535, 12.187], [8.178, 8.204, 5.867], [6.727, 8.549, 10.964], [1.36, 10.481, 8.072], [1.685, 6.778, 5.673], [2.373, 2.231, 10.746], [6.375, 9.116, 9.481], [1.55, 2.724, 15.613], [8.206, 0.493, 6.157], [6.148, 6.028, 7.604], [6.909, 1.207, 14.118], [6.993, 0.261, 7.252], [3.434, 8.4, 12.082], [0.692, 2.41, 16.988], [1.627, 2.932, 8.201], [8.802, 3.104, 6.68], [9.966, 8.868, 9.637], [5.395, 8.51, 7.185], [6.852, 3.969, 9.106], [8.667, 2.978, 10.729], [3.802, 6.633, 10.208], [9.749, 0.4, 6.671], [2.838, 5.842, 6.327], [2.405, 3.286, 9.566], [9.406, 5.228, 14.597], [3.15, 9.603, 15.779], [6.639, 9.308, 7.92], [1.596, 1.596, 5.981], [4.211, 7.008, 11.735], [2.412, 4.269, 6.041], [5.802, 7.373, 11.566], [6.538, 1.519, 10.094], [9.667, 7.594, 5.678], [8.064, 9.692, 5.162], [3.126, 5.485, 9.373], [0.899, 9.18, 8.922], [7.376, 5.182, 8.172], [8.452, 6.217, 9.034], [8.443, 0.886, 13.72], [3.855, 3.993, 9.239], [4.56, 6.594, 22.026], [4.23, 8.343, 23.837], [3.081, 10.094, 23.412], [7.038, 4.844, 23.791], [8.247, 9.52, 17.981], [9.483, 8.346, 23.835], [7.081, 10.097, 21.832], [5.879, 1.295, 20.138], [0.417, 1.344, 22.305], [8.576, 8.555, 15.67], [5.674, 4.843, 22.313], [8.604, 6.966, 18.436], [3.084, 3.093, 23.409], [1.786, 4.849, 23.788], [6.052, 5.338, 15.494], [7.087, 6.588, 21.83], [4.461, 3.563, 14.313], [4.578, 8.51, 18.602], [4.557, 3.094, 22.018], [4.556, 10.096, 22.027], [9.808, 6.597, 22.022], [1.785, 1.344, 23.778], [9.482, 4.849, 23.838], [1.46, 10.249, 19.487], [3.468, 7.852, 20.053], [8.337, 6.594, 23.415], [5.672, 1.346, 22.316], [9.48, 1.34, 23.833], [8.335, 3.095, 23.42], [5.875, 10.243, 18.088], [1.832, 3.098, 21.825], [1.604, 3.228, 19.669], [4.535, 4.491, 18.769], [7.087, 3.094, 21.833], [2.841, 5.046, 19.518], [9.808, 3.098, 22.029], [0.706, 1.446, 20.255], [7.298, 10.277, 19.614], [9.802, 10.094, 22.017], [7.041, 8.344, 23.783], [7.29, 2.954, 19.727], [1.832, 10.091, 21.824], [1.836, 6.593, 21.825], [4.548, 1.323, 18.314], [7.118, 6.428, 19.624], [4.226, 1.348, 23.837], [1.818, 6.783, 19.713], [3.084, 6.593, 23.413], [4.036, 4.717, 16.846], [2.663, 0.938, 15.138], [9.911, 8.271, 17.217], [5.946, 3.009, 18.132], [3.421, 10.238, 18.931], [8.31, 4.616, 19.189], [0.423, 4.848, 22.31], [0.317, 5.771, 13.996], [1.788, 8.346, 23.782], [0.495, 9.702, 17.912], [0.682, 8.442, 20.212], [8.335, 10.093, 23.414], [7.038, 1.348, 23.792], [10.033, 1.799, 14.417], [6.278, 8.337, 20.001], [4.228, 4.84, 23.832], [0.421, 8.347, 22.307], [5.67, 8.345, 22.313], [5.468, 6.363, 18.364], [4.233, 1.802, 16.405], [5.962, 4.742, 20.239], [3.588, 2.726, 19.384], [0.953, 7.992, 15.783], [3.028, 7.655, 17.566], [2.478, 4.892, 14.384], [0.885, 0.318, 14.616], [6.364, 4.738, 13.033], [9.305, 3.676, 14.145], [9.381, 5.332, 16.287], [0.7, 2.35, 12.724], [7.103, 9.342, 16.4], [3.488, 6.998, 15.228], [0.531, 6.623, 18.079], [5.755, 8.099, 16.648], [5.28, 3.388, 15.757], [0.462, 3.744, 17.944], [0.486, 4.922, 20.211], [6.464, 10.469, 15.101], [8.282, 6.062, 13.797], [4.937, 6.387, 16.304], [10.243, 4.392, 11.66], [9.87, 7.984, 13.353], [9.796, 1.858, 16.451], [9.751, 5.306, 18.059]]}, "structure_after_r2SCAN": {"cell_angstrom": [10.5, 10.5, 29.0], "elements": "O Si Si O O Si Si O O Si O O O O O O Si Si O O O O O Si O O O O O Si O O Si Si Si O O O O O Si O Si O O Si O Si O O O O O O Si Si Si O Si O Si O O O O O Si Si Si O O O O O Hf O O O O O Hf O Hf O Hf O O O O Hf O O O O O Hf O Hf Hf O Hf O O Hf Hf O O O O Hf O O Hf O O Hf Hf O Hf Hf O Hf Hf O O O Hf O O O O Hf O Hf O O Hf Hf O O O O O O Sr O Sr O O O Ti O O O Ti O O O O Ti Sr Sr O Ti", "tags": "10001001011011011111001100001111101001110010110010011001110010110010011122221221212122121122222112222121121211221221121211111121211221122211111111111111111111111111", "positions_angstrom": [[1.778, 4.784, 10.052], [0.858, 0.258, 6.549], [0.683, 7.931, 6.201], [0.767, 7.976, 7.831], [5.921, 1.704, 12.606], [5.648, 7.048, 6.456], [1.409, 3.101, 6.614], [1.732, 10.531, 11.756], [6.904, 7.275, 5.403], [2.976, 9.71, 11.097], [8.3, 1.734, 19.375], [8.52, 2.298, 8.076], [4.294, 0.193, 10.872], [6.616, 9.951, 11.822], [2.857, 6.079, 7.921], [1.599, 1.889, 17.794], [2.426, 8.384, 15.93], [5.809, 0.766, 11.267], [10.364, 6.752, 10.93], [2.23, 9.003, 9.844], [10.346, 3.455, 6.356], [1.143, 9.414, 5.667], [4.036, 5.889, 12.697], [9.283, 7.387, 9.976], [4.306, 6.373, 5.8], [8.108, 4.556, 6.855], [7.948, 8.412, 7.488], [8.141, 2.042, 5.603], [8.176, 7.983, 11.047], [7.698, 2.614, 9.524], [6.712, 2.834, 14.822], [3.088, 1.591, 13.258], [1.94, 1.605, 12.125], [8.178, 8.204, 5.867], [6.716, 8.603, 10.963], [1.36, 10.481, 8.072], [1.685, 6.778, 5.673], [2.414, 2.253, 10.698], [6.357, 9.127, 9.474], [1.417, 2.985, 15.451], [8.206, 0.493, 6.157], [6.148, 6.028, 7.604], [6.823, 1.445, 13.976], [6.993, 0.261, 7.252], [3.428, 8.496, 12.075], [0.557, 2.687, 16.824], [1.627, 2.932, 8.201], [8.802, 3.104, 6.68], [9.932, 8.926, 9.59], [5.395, 8.51, 7.185], [6.852, 3.969, 9.106], [8.635, 2.965, 10.734], [3.791, 6.686, 10.201], [9.749, 0.4, 6.671], [2.838, 5.842, 6.327], [2.421, 3.323, 9.541], [9.336, 5.428, 14.464], [3.066, 9.863, 15.772], [6.639, 9.308, 7.92], [1.596, 1.596, 5.981], [4.187, 7.102, 11.722], [2.412, 4.269, 6.041], [5.786, 7.43, 11.562], [6.528, 1.502, 9.997], [9.667, 7.594, 5.678], [8.064, 9.692, 5.162], [3.127, 5.524, 9.38], [0.899, 9.18, 8.922], [7.376, 5.182, 8.172], [8.442, 6.22, 9.045], [8.35, 1.087, 13.6], [3.868, 4.04, 9.242], [4.457, 6.948, 21.822], [4.127, 8.698, 23.633], [2.978, 10.448, 23.207], [6.936, 5.198, 23.587], [8.15, 9.826, 17.809], [9.38, 8.701, 23.63], [6.979, 10.452, 21.628], [5.769, 1.644, 19.95], [0.315, 1.699, 22.101], [8.457, 8.835, 15.504], [5.572, 5.198, 22.109], [8.492, 7.288, 18.251], [2.982, 3.448, 23.205], [1.684, 5.204, 23.583], [5.977, 5.583, 15.305], [6.984, 6.942, 21.626], [4.358, 3.73, 14.169], [4.447, 8.844, 18.41], [4.455, 3.448, 21.814], [4.453, 10.451, 21.823], [9.706, 6.952, 21.818], [1.682, 1.699, 23.573], [9.379, 5.204, 23.634], [1.345, 10.606, 19.284], [3.405, 8.186, 19.896], [8.235, 6.949, 23.21], [5.57, 1.701, 22.112], [9.377, 1.694, 23.629], [8.233, 3.45, 23.216], [5.768, 10.561, 17.91], [1.729, 3.452, 21.621], [1.499, 3.575, 19.476], [4.42, 4.821, 18.572], [6.985, 3.449, 21.629], [2.72, 5.38, 19.306], [9.705, 3.453, 21.825], [0.585, 1.797, 20.055], [7.187, 10.608, 19.416], [9.699, 10.449, 21.812], [6.938, 8.698, 23.579], [7.179, 3.294, 19.532], [1.729, 10.446, 21.62], [1.734, 6.948, 21.621], [4.45, 1.642, 18.178], [6.999, 6.763, 19.424], [4.124, 1.703, 23.633], [1.743, 7.143, 19.483], [2.981, 6.948, 23.208], [3.944, 5.008, 16.639], [2.56, 1.175, 15.091], [9.8, 8.583, 17.046], [5.84, 3.348, 17.945], [3.308, 10.564, 18.758], [8.188, 4.956, 19.028], [0.32, 5.203, 22.106], [0.259, 5.974, 13.912], [1.686, 8.701, 23.578], [0.388, 10.016, 17.726], [0.587, 8.779, 20.012], [8.233, 10.448, 23.209], [6.935, 1.703, 23.588], [9.953, 1.988, 14.27], [6.161, 8.671, 19.798], [4.126, 5.194, 23.628], [0.319, 8.702, 22.102], [5.567, 8.7, 22.109], [5.379, 6.663, 18.142], [4.142, 2.091, 16.279], [5.836, 5.082, 20.042], [3.466, 3.062, 19.196], [0.847, 8.269, 15.616], [2.84, 7.909, 17.483], [2.41, 5.14, 14.366], [0.802, 0.526, 14.544], [6.347, 4.888, 12.902], [9.254, 3.878, 13.995], [9.246, 5.565, 16.146], [0.657, 2.444, 12.591], [6.997, 9.624, 16.244], [3.391, 7.3, 15.118], [0.403, 6.939, 17.889], [5.63, 8.407, 16.476], [5.201, 3.638, 15.597], [0.33, 4.022, 17.77], [0.364, 5.272, 19.993], [6.326, 10.758, 14.981], [8.225, 6.256, 13.652], [4.889, 6.667, 16.108], [10.188, 4.491, 11.558], [9.847, 8.148, 13.2], [9.674, 2.094, 16.301], [9.641, 5.608, 17.914]]}, "run_times": ["melt and quench of 2 cells with the learned potential PET-MAD, 64 runs (164 atoms): 2,207 to 5,026 s each on 4 vCPUs (AMD EPYC, Intel Xeon).", "r²SCAN relaxation, 128 runs (164 atoms): 118 to 1,129 s each on 16 vCPUs (AMD EPYC, Intel Xeon).", "HSE06 single point, 4 runs (164 atoms): 443 to 894 s each on 16 vCPUs (AMD EPYC, Intel Xeon)."]}